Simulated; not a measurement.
{"formula": "Lu5Ge3", "space_group": "P6_3/mcm", "property": "relaxed structure and ground state", "method": {"name": "SCAN", "program": "VASP 6.6.1", "in_general": "The crystal is relaxed with density functional theory in VASP, a plane-wave PAW code, using SCAN, a meta-GGA functional, with spin. DFT starts from a learned potential's guess (PET-MAD or PET-OMat) where that lies near the starting structure, and from the starting structure too where the guess goes far. A few collinear magnetic orders are tried wherever a moment survives, and the relaxation keeps the starting symmetry unless such an order lowers it. All this is at 0 K, for perfectly ordered crystals, without zero-point energy, spin–orbit coupling, a Hubbard U or long-range dispersion forces. VASP gives the energies, forces and stresses, and our own optimiser moves the atoms and the cell, with the stress corrected for the finite cutoff."}, "structure": {"cell": {"a": 8.194, "c": 6.134}, "sites": [["Lu", "4d", "1/3", "2/3", 0], ["Lu", "6g", 0.2404, 0, 0.25], ["Ge", "6g", 0.6058, 0, 0.25]], "relaxed_in": "SCAN", "starting_structure": "a calculated one from the Materials Project", "before_relaxation": {"space_group": "P6_3/mcm", "cell": {"a": 8.233, "c": 6.204}, "sites": [["Lu", "4d", "1/3", "2/3", 0], ["Lu", "6g", 0.2412, 0, 0.25], ["Ge", "6g", 0.6064, 0, 0.25]]}}, "values": {"volume_Å3_per_atom": 22.3, "density_g_per_cm3": 10.17, "formation_energy_eV_per_atom": -0.84, "band_gap_eV": 0.0, "magnetic_order": "none"}, "notes_on_the_results": {"notes": ["Relaxed Lu₅Ge₃: space group P6_3/mcm, 16 atoms in the primitive cell, 22.30 Å³ per atom, 10.17 g/cm³", "Neighbours: Lu1 has 6 Ge at 2.95 Å and 8 Lu (2 at 3.07 and 6 at 3.53 Å). Lu2 has 5 Ge (2 at 2.82, 1 at 2.99 and 2 at 3.32 Å) and 10 Lu (2 at 3.41, 4 at 3.53 and 4 at 3.65 Å). Ge has 9 Lu at 2.82 to 3.32 Å. The shortest Ge–Ge distance is 3.52 Å.", "Formation energy: −0.840 eV per atom, from hcp Lu (space group P6_3/mmc, ferromagnetic in SCAN, unlike the real metal) and Ge (space group Fd-3m).", "Magnetism: no moments. No lower state came from starting with parallel spins.", "Band gap (SCAN): none, so it is a metal. The density of states at the Fermi level, averaged over about 0.1 eV, is 0.45 per eV per atom."]}, "run_times": {"this_calculation": ["VASP, SCAN single point, 2 runs (16 atoms, light settings): 9.9 min (80 k-points) and 19 min (3×3×3 k-mesh, spin-polarised) on 4 vCPUs.", "VASP, SCAN single point, 2 runs (16 atoms): 11 min (175 k-points) and 11 min (80 k-points, spin-polarised, light settings) on 16 vCPUs.", "The learned potential PET-OMat, finite-difference Hessian to precondition DFT's relaxation (16 atoms): 10 s on 4 vCPUs (Intel Xeon).", "VASP, SCAN relaxation (16 atoms, 80 k-points, 5 steps): 24 min on 16 vCPUs (AMD EPYC).", "VASP, SCAN single point with band energies (16 atoms, 175 k-points, bands at 64 k-points): 39 min on 16 vCPUs (AMD EPYC).", "Together these used 25 vCPU-hours."]}}